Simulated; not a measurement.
{"formula": "MnFe2", "space_group": "Cmcm", "property": "magnetocrystalline anisotropy and orbital moments", "method": {"name": "r²SCAN with spin–orbit coupling, in the projected form, by second variation, summed by tetrahedra", "program": "dft", "known_error": "On 20 ferromagnetic metals in our tests, given their measured structures and orders, it had the measured easy direction for 16 and the anisotropy constant within a factor of two for 10, but another order can reverse its sign. r²SCAN has no unique form for spins that can tilt. On 60 random magnets with small cells, in the DFT code but with smearing, older PAW data and coarser k-meshes, the spin–orbit part in its multicollinear form, which we trust less, differed from the projected form's by a median of 21%, and had the other sign for 6. In the projected form, second variation came within 10% of self-consistent runs for 56 of the 58 of those that had both."}, "notes": ["The anisotropy field is 2K/M, the magnetic hardness is √(K/μ₀M²), and the bound on the energy product is for a coercivity as large as that field.", "The anisotropy is for 0 K, and includes the dipolar energy. We haven't tested the orbital moments against measurements.", "An element's sites are numbered as they come in the structure.", "The remaining notes are on the crystal's structure and ground state.", "r²SCAN puts the magnetic metals Cr, Fe and Co too low in energy beside many of their compounds, so one that has been made can seem unstable, most of all where that element is among its competing phases.", "r²SCAN can give a metal moments that are too large, or that the real one lacks, and can choose the wrong order.", "r²SCAN's large moments on Mn made several metals' volumes over 5% too large in our tests."], "caution": "The crystal's structure or ground state is in some doubt; see the notes after the results.", "values": {"anisotropy_constant_MJ_per_m3": 0.54, "anisotropy_energy_meV_per_magnetic_atom": 0.044, "easy_axis": "c", "hard_axis": "a", "direction_is_clear_of_the_k_point_error": true, "anisotropy_field_T": 0.49, "magnetic_hardness_parameter": 0.3, "bound_on_the_energy_product_kJ_per_m3": 893, "spin_magnetisation_T": 2.79, "orbital_moments_μB": {"spins along c": {"Mn": 0.002, "Fe1": 0.051, "Fe2": 0.052}, "spins along b": {"Mn": 0.002, "Fe1": 0.044, "Fe2": 0.051}}}, "structure": {"cell": {"a": 2.521, "b": 14.398, "c": 4.323}, "sites": [["Mn", "4c", 0, 0.1174, 0.25], ["Fe", "4c", 0, 0.4533, 0.25], ["Fe", "4c", 0, 0.7871, 0.25]], "relaxed_in": "r²SCAN", "starting_structure": "a calculated one from the Alexandria database"}, "ground_state": {"method": "r²SCAN", "program": "dft", "energy_above_hull_meV_per_atom": 161, "magnetic_order": "ferromagnetic", "kind_of_order_is_decided_in_this_method": false}, "notes_on_the_results": {"notes": ["Spin–orbit coupling is added to the collinear state by second variation. In r²SCAN the spin moments within atomic spheres are Mn 3.63, Fe1 2.96, Fe2 2.99 μB. The magnetic atoms are taken to be those of Mn, Fe1 and Fe2.", "The easiest direction is c. Spins along b cost 0.044 meV per magnetic atom more, and along a, the hardest, 0.092. The barrier between the first two is K = 0.54 MJ/m³, to within about 0.02 from the k-points and how they are summed.", "In meV per magnetic atom, the energy along b less that along c is made of +0.041 from spin–orbit coupling in second variation with smearing, +0.001 from removing the smearing and +0.002 from the dipolar fields between the atoms (without a sample's shape). Half the change in each element's spin–orbit energy is Mn +0.012, Fe +0.029. That splits what two elements cause together equally between them, and would add up to the first part if second order were exact.", "Orbital moments are means over a site's atoms, projected on orthogonalised (Löwdin) atomic orbitals, in second variation, and positive where parallel to the atom's spin.", "The dipolar part is summed over the spin density of the run without spin–orbit coupling. It leaves out each atom's field on itself, taking an atom to be all the points that lie nearest to it.", "In its projected form, r²SCAN sees the spin density only along the direction that is being tested, so a tilt of the spins away from that direction has no exchange field.", "The finest k-mesh has 5,400 points. The directions' energies are summed on it by tetrahedra, which have no smearing but converge more slowly with the k-mesh. The density, the spin and orbital moments and the elements' shares have a Gaussian smearing of 0.1 eV. The PAW data and the cutoff, of 561 eV, are the defaults of the DFT code.", "The remaining notes are on the crystal's structure and ground state.", "The search of magnetic orders also led to another form, with space group Cmcm and 13.04 Å³ per atom, which is 10 meV per atom lower, and which the energy above the hull doesn't count.", "The magnetic order is undecided, since the lowest states are too close to rank with confidence."]}, "run_times": {"this_property": ["r²SCAN single point (6 atoms, 675 k-points, spin-polarised): 2.1 min on 4 vCPUs (Intel Xeon).", "NumPy and SciPy, dipolar sum over the spin density: 11 s on 4 vCPUs (Intel Xeon).", "r²SCAN single point with force-theorem magnetic anisotropy, continued from the converged state (6 atoms, 675 k-points, 5,400-point k-mesh for the non-self-consistent bands, spin-polarised): 23 min on 4 vCPUs (Intel Xeon).", "Together these used 1.7 vCPU-hours."]}}